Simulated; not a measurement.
{"material": "amorphous SiO₂/largely crystalline HfO₂ with an oxide layer of 75% Tc and 25% Nb", "family": "dipole layers between amorphous silica and largely crystalline hafnia", "design": {"dopant": "Nb", "codopant": "Tc", "share": 75}, "added_cations_1e14_per_cm2": {"Nb": 1.81, "Tc": 5.44}, "method": "Learned potentials made this structure. NEP89 quenched the two films, and PET-MAD relaxed them, and then, with every mass set to 25 u, melted the middle of the stack at 5000 K, held it at 3200 K for 4.5 ps, cooled it to 1400 K in 9 ps and then to 100 K, and relaxed it. r²SCAN at 500 eV (PAW, Γ point, dipole correction) then relaxed it for up to 12 steps, towards 0.12 eV/Å. Atoms tagged 0 stayed where the potentials put them, and those tagged 2 moved as one body. The undoped stacks' and crystalline oxides' values were calculated beforehand in the DFT code, with the same PAW files. A threshold shift is the vacuum step of a blank, which is the same stack with a layer of HfO₂, less this stack's. In trials with Tc alone, no chain of bonds joined the silica to the hafnia in 8 of 11 cells. The shift of such a cell is that of two separate faces with the oxide between them, and not of a bonded gate stack.", "check_against_measurements": "This method missed its check: for six elements, differences between mean shifts were 0.32 V off, where 0.25 was allowed and predicting no change gives 0.44. That supports a large change's direction, and not its size. The other quantities are unchecked. No measured shift was compared for Nb. No measured shift was compared for Tc.", "limits": "There is no silicon channel, gate metal or fixed charge, and the layer was put at the interface by hand. The potentials have no explicit long-range electrostatics. PET-MAD's energies favour large dipoles more than r²SCAN's do, so it probably exaggerates differences between layers. The slab's free faces can set its gap. The melt's height is fixed by an assumed volume for each oxide, which the added thickness mostly repeats.", "note": "This is one small glass. Its step scatters from glass to glass by 0.6 to 1.2 V, depending on the layer, so only the mean of many is a prediction. A state's shares are as the DFT code divides it among the atoms, and another division would give other shares.", "zero_of_the_shifts": "The blank only adds HfO₂ to HfO₂, which should shift nothing, yet its vacuum step lies 0.26 ± 0.05 V from that of the stack with no layer, for an unknown cause. So the zero of these shifts is unsure by about that much, and those from the blank were mostly more negative than the measured ones.", "r2SCAN": {"vacuum_step_hafnia_less_silica_eV": -1.691, "slab_gap_eV": 1.682, "highest_filled_state_shares": {"O": 0.95, "Si": 0.0, "Hf": 0.05, "Nb": 0.0, "Tc": 0.0}, "lowest_empty_state_shares": {"O": 0.45, "Si": 0.0, "Hf": 0.03, "Nb": 0.0, "Tc": 0.52}, "threshold_shift_V": 0.121, "largest_force_left_eV_per_angstrom": 0.397, "dopants": {"Nb": {"effective_coordination_number": 4.75, "oxygen_bond_angstrom": 1.918, "share_of_its_oxygens_on_Si": 0.3, "share_of_its_oxygens_on_Hf": 0.6}, "Tc": {"effective_coordination_number": 3.92, "oxygen_bond_angstrom": 1.718, "share_of_its_oxygens_on_Si": 0.04, "share_of_its_oxygens_on_Hf": 0.44}}, "Si_O_Si_bridges": 46, "oxygens_on_one_Si": 4, "O_O_bonds": 0}, "structure_from_the_learned_potentials": {"cell_angstrom": [10.5, 10.5, 32.0], "elements": "O Si Si O O Si Si O O Si O O O O O O Si Si O O O O O Si O O O O O Si O O Si Si Si O O O O O Si O Si O O Si O Si O O O O O O Si Si Si O Si O Si O O O O O Si Si Si O O O O O O O Hf O O Hf Hf O Hf O Hf O O Hf O O O Hf O O Hf O Hf O O Hf O O O O Hf O O O Hf Hf O O O Hf O Hf O Hf O O O Hf O Hf O Hf O O O Hf O O Hf O O Hf O Hf O O O Hf O O O O O O Nb O Tc O O Tc Tc O O O Tc O O O O O O O O O O O O Tc Tc O O O O Nb", "tags": "0111011010010010000011001111000001011000110100110100011000110100110110001221211212112121121222211112112222122112222121112112211212111221221121221111111111111111111111111111111111", "positions_angstrom": [[3.617, 1.126, 7.513], [0.349, 1.193, 11.788], [8.005, 0.931, 12.027], [8.033, 0.886, 10.393], [2.63, 7.328, 5.686], [6.974, 5.887, 11.795], [3.198, 1.831, 11.62], [6.095, 4.151, 5.923], [7.276, 7.189, 12.736], [1.507, 3.139, 6.309], [9.418, 0.23, 6.14], [1.88, 8.06, 10.184], [2.141, 4.634, 6.07], [0.182, 6.115, 6.132], [6.143, 2.994, 10.296], [10.441, 2.784, 5.976], [6.279, 2.517, 6.113], [1.749, 6.162, 6.462], [7.219, 9.412, 6.992], [8.988, 1.961, 8.063], [3.866, 0.449, 12.091], [9.432, 1.616, 12.474], [2.459, 2.173, 5.412], [8.832, 9.543, 7.092], [6.438, 4.512, 12.484], [4.39, 8.574, 11.092], [9.814, 7.768, 10.925], [1.237, 7.349, 12.759], [9.32, 8.074, 6.696], [2.61, 7.685, 8.782], [4.846, 8.746, 6.453], [6.202, 2.205, 7.712], [6.778, 5.261, 6.914], [7.075, 8.718, 13.255], [9.443, 6.507, 7.068], [0.091, 1.171, 10.175], [6.739, 1.841, 12.487], [1.699, 2.822, 7.904], [9.465, 6.393, 8.699], [7.808, 2.2, 5.662], [0.879, 7.275, 11.214], [5.8, 6.358, 10.81], [3.26, 8.761, 6.229], [0.534, 5.724, 10.718], [5.09, 1.649, 5.397], [9.194, 1.832, 6.438], [2.982, 1.683, 10.025], [4.209, 9.432, 12.455], [9.324, 9.931, 8.591], [8.298, 5.513, 10.951], [3.969, 6.852, 9.095], [2.619, 8.9, 7.707], [6.53, 4.688, 8.413], [0.661, 10.192, 12.377], [5.888, 3.092, 11.884], [3.077, 2.262, 8.54], [6.088, 8.315, 7.359], [6.265, 6.781, 6.869], [9.543, 6.277, 10.28], [1.676, 2.055, 12.181], [3.602, 1.123, 5.882], [4.269, 2.96, 12.105], [8.343, 5.433, 6.569], [1.749, 6.509, 8.07], [7.968, 9.872, 12.56], [7.343, 8.549, 14.877], [5.746, 3.326, 8.79], [9.235, 0.892, 9.297], [5.07, 7.546, 10.048], [5.972, 8.356, 8.992], [3.092, 10.142, 5.379], [4.138, 3.494, 8.64], [4.227, 2.649, 22.722], [0.325, 7.953, 24.597], [0.374, 9.704, 26.552], [2.776, 9.558, 19.138], [1.74, 9.702, 25.077], [6.911, 0.776, 21.126], [9.426, 9.785, 22.468], [6.989, 2.696, 25.096], [0.121, 7.965, 22.459], [5.577, 0.95, 24.607], [9.404, 0.962, 18.626], [9.364, 1.139, 20.666], [9.58, 4.447, 26.188], [0.105, 5.075, 18.054], [8.432, 9.7, 26.617], [0.112, 4.469, 22.491], [1.425, 9.711, 22.94], [8.1, 4.446, 24.809], [9.392, 2.811, 22.491], [6.988, 6.197, 25.095], [3.175, 9.7, 26.612], [8.434, 6.2, 26.617], [1.739, 2.702, 25.075], [4.036, 8.004, 20.959], [5.364, 8.0, 22.523], [1.495, 6.095, 22.806], [6.142, 2.676, 19.602], [6.992, 9.698, 25.091], [6.798, 7.988, 20.993], [4.179, 9.687, 22.826], [5.618, 2.696, 26.568], [5.573, 4.445, 24.609], [1.738, 6.202, 25.077], [2.855, 7.953, 24.793], [9.438, 6.171, 22.844], [8.103, 7.948, 24.804], [9.579, 7.949, 26.187], [5.285, 4.445, 22.496], [4.259, 6.242, 22.736], [5.574, 7.941, 24.609], [8.433, 2.696, 26.621], [9.581, 0.949, 26.186], [5.619, 6.194, 26.568], [2.785, 9.694, 21.284], [0.323, 4.451, 24.596], [7.792, 2.658, 21.108], [3.171, 10.475, 16.644], [3.776, 4.46, 21.079], [0.376, 2.702, 26.553], [2.863, 2.585, 21.188], [6.709, 2.663, 22.9], [4.322, 4.45, 26.19], [5.618, 9.698, 26.558], [2.88, 6.355, 21.181], [5.395, 5.231, 18.408], [2.857, 0.95, 24.791], [1.507, 7.974, 21.045], [4.322, 7.949, 26.19], [9.106, 9.553, 16.738], [5.583, 9.258, 13.244], [0.102, 1.039, 22.403], [2.853, 4.454, 24.793], [0.375, 6.2, 26.554], [5.386, 0.88, 22.521], [0.328, 0.956, 24.595], [4.323, 0.949, 26.188], [1.466, 2.762, 22.889], [6.738, 9.634, 22.956], [8.105, 0.948, 24.801], [8.005, 6.262, 21.425], [3.176, 2.701, 26.604], [3.176, 6.203, 26.609], [5.091, 0.368, 18.487], [1.082, 9.86, 15.329], [0.6, 2.445, 18.8], [4.605, 7.621, 17.331], [8.024, 9.556, 21.084], [1.207, 4.11, 20.667], [4.063, 6.091, 17.812], [1.808, 8.025, 17.062], [2.84, 6.19, 19.128], [4.939, 2.035, 18.507], [10.395, 3.976, 19.267], [7.626, 3.612, 15.823], [6.741, 6.289, 22.998], [1.527, 0.926, 21.027], [8.121, 2.034, 16.109], [6.849, 4.556, 21.149], [0.541, 10.442, 18.048], [3.344, 2.555, 19.079], [7.535, 1.276, 17.603], [5.151, 2.586, 16.931], [7.78, 1.032, 14.798], [3.092, 9.013, 13.535], [9.234, 7.863, 20.95], [3.419, 5.259, 16.495], [10.079, 7.862, 14.712], [4.04, 0.87, 20.984], [8.577, 6.864, 16.875], [2.05, 9.624, 17.56], [8.811, 8.16, 15.852], [8.768, 3.067, 19.108], [9.41, 4.83, 20.717], [8.348, 9.819, 19.299], [9.803, 1.981, 16.508], [1.226, 9.062, 13.767]]}, "structure_after_r2SCAN": {"cell_angstrom": [10.5, 10.5, 32.0], "elements": "O Si Si O O Si Si O O Si O O O O O O Si Si O O O O O Si O O O O O Si O O Si Si Si O O O O O Si O Si O O Si O Si O O O O O O Si Si Si O Si O Si O O O O O Si Si Si O O O O O O O Hf O O Hf Hf O Hf O Hf O O Hf O O O Hf O O Hf O Hf O O Hf O O O O Hf O O O Hf Hf O O O Hf O Hf O Hf O O O Hf O Hf O Hf O O O Hf O O Hf O O Hf O Hf O O O Hf O O O O O O Nb O Tc O O Tc Tc O O O Tc O O O O O O O O O O O O Tc Tc O O O O Nb", "tags": "0111011010010010000011001111000001011000110100110100011000110100110110001221211212112121121222211112112222122112222121112112211212111221221121221111111111111111111111111111111111", "positions_angstrom": [[3.617, 1.126, 7.513], [0.442, 1.143, 11.78], [8.101, 0.955, 12.02], [8.082, 0.913, 10.392], [2.63, 7.328, 5.686], [7.034, 5.881, 11.772], [3.282, 1.786, 11.604], [6.095, 4.151, 5.923], [7.317, 7.21, 12.696], [1.507, 3.139, 6.309], [9.418, 0.23, 6.14], [1.913, 8.09, 10.186], [2.141, 4.634, 6.07], [0.182, 6.115, 6.132], [6.178, 2.984, 10.29], [10.441, 2.784, 5.976], [6.279, 2.517, 6.113], [1.749, 6.162, 6.462], [7.219, 9.412, 6.992], [8.988, 1.961, 8.063], [3.943, 0.393, 12.053], [9.536, 1.63, 12.442], [2.459, 2.173, 5.412], [8.832, 9.543, 7.092], [6.487, 4.517, 12.477], [4.49, 8.481, 11.165], [9.862, 7.765, 10.945], [1.337, 7.34, 12.759], [9.32, 8.074, 6.696], [2.61, 7.685, 8.782], [4.846, 8.746, 6.453], [6.202, 2.205, 7.712], [6.778, 5.261, 6.914], [7.199, 8.735, 13.246], [9.443, 6.507, 7.068], [0.154, 1.1, 10.166], [6.847, 1.862, 12.517], [1.699, 2.822, 7.904], [9.465, 6.393, 8.699], [7.808, 2.2, 5.662], [0.935, 7.292, 11.227], [5.893, 6.308, 10.729], [3.26, 8.761, 6.229], [0.603, 5.749, 10.698], [5.09, 1.649, 5.397], [9.194, 1.832, 6.438], [3.048, 1.644, 10.012], [4.334, 9.405, 12.478], [9.324, 9.931, 8.591], [8.387, 5.497, 10.98], [3.969, 6.852, 9.095], [2.619, 8.9, 7.707], [6.53, 4.688, 8.413], [0.763, 10.18, 12.455], [5.96, 3.083, 11.884], [3.077, 2.262, 8.54], [6.088, 8.315, 7.359], [6.265, 6.781, 6.869], [9.604, 6.279, 10.277], [1.762, 2.021, 12.157], [3.602, 1.123, 5.882], [4.348, 2.91, 12.108], [8.343, 5.433, 6.569], [1.749, 6.509, 8.07], [8.086, 9.899, 12.558], [7.597, 8.579, 14.852], [5.746, 3.326, 8.79], [9.276, 0.891, 9.292], [5.103, 7.504, 10.042], [5.972, 8.356, 8.992], [3.092, 10.142, 5.379], [4.138, 3.494, 8.64], [5.211, 2.87, 22.877], [1.305, 8.201, 24.745], [1.354, 9.952, 26.7], [3.68, 9.882, 19.249], [2.72, 9.951, 25.225], [8.078, 1.062, 21.404], [10.426, 10.101, 22.484], [7.969, 2.944, 25.243], [1.106, 8.207, 22.593], [6.558, 1.199, 24.755], [10.284, 1.255, 18.719], [10.534, 1.864, 20.651], [10.56, 4.695, 26.335], [1.091, 5.468, 18.456], [9.413, 9.948, 26.765], [1.054, 4.668, 22.659], [2.405, 9.954, 23.079], [9.08, 4.694, 24.957], [10.348, 3.001, 22.837], [7.969, 6.445, 25.243], [4.156, 9.949, 26.759], [9.414, 6.448, 26.765], [2.72, 2.95, 25.222], [4.997, 8.264, 21.1], [6.311, 8.231, 22.674], [2.443, 6.337, 22.924], [7.15, 2.823, 19.82], [7.972, 9.946, 25.239], [7.722, 8.179, 21.11], [5.181, 9.954, 22.965], [6.599, 2.944, 26.716], [6.553, 4.694, 24.757], [2.719, 6.451, 25.225], [3.835, 8.201, 24.941], [10.414, 6.388, 22.966], [9.083, 8.196, 24.952], [10.559, 8.197, 26.335], [6.211, 4.693, 22.667], [5.205, 6.507, 22.899], [6.554, 8.19, 24.756], [9.413, 2.944, 26.768], [10.561, 1.198, 26.334], [6.6, 6.442, 26.716], [3.775, 9.956, 21.432], [1.303, 4.699, 24.744], [8.82, 3.04, 21.316], [3.646, 10.817, 16.672], [4.676, 4.712, 21.28], [1.356, 2.95, 26.701], [3.863, 2.812, 21.34], [7.681, 2.972, 23.049], [5.302, 4.698, 26.337], [6.598, 9.946, 26.706], [3.841, 6.622, 21.327], [6.394, 5.505, 18.658], [3.837, 1.198, 24.939], [2.464, 8.239, 21.176], [5.302, 8.197, 26.337], [9.43, 9.444, 16.854], [5.721, 9.315, 13.274], [1.092, 1.33, 22.54], [3.833, 4.703, 24.941], [1.355, 6.448, 26.702], [6.414, 1.15, 22.652], [1.308, 1.204, 24.743], [5.303, 1.197, 26.336], [2.458, 3.012, 23.031], [7.735, 9.828, 23.083], [9.086, 1.197, 24.948], [8.956, 6.46, 21.58], [4.156, 2.949, 26.752], [4.156, 6.451, 26.756], [5.94, 0.66, 18.474], [1.361, 9.788, 15.4], [1.65, 2.764, 18.605], [5.652, 7.908, 17.571], [8.924, 9.722, 21.288], [2.084, 4.274, 20.788], [5.091, 6.371, 18.009], [2.784, 8.243, 17.208], [3.814, 6.445, 19.282], [5.928, 2.323, 18.663], [11.353, 4.085, 19.357], [8.6, 3.664, 15.729], [7.716, 6.539, 23.148], [2.535, 1.175, 21.167], [8.964, 2.084, 16.138], [7.706, 4.832, 21.282], [1.228, 10.463, 18.241], [4.344, 2.868, 19.255], [8.409, 1.517, 17.73], [6.155, 2.995, 17.143], [8.451, 1.049, 14.921], [3.248, 8.957, 13.568], [10.17, 8.08, 21.129], [4.503, 5.565, 16.654], [10.304, 7.799, 14.81], [5.079, 1.115, 21.107], [8.698, 6.82, 16.864], [2.823, 9.834, 17.741], [9.007, 8.143, 15.892], [9.709, 3.47, 18.948], [10.216, 4.798, 20.958], [9.334, 10.204, 19.563], [10.65, 1.904, 16.532], [1.393, 9.033, 13.823]]}, "run_times": ["melt and quench of 2 cells with the learned potential PET-MAD, 64 runs (178 atoms): 2,289 to 5,426 s each on 4 vCPUs (AMD EPYC, Intel Xeon).", "r²SCAN relaxation, 127 runs (178 atoms): 216 to 880 s each on 16 vCPUs (AMD EPYC, Intel Xeon).", "HSE06 single point, 4 runs (178 atoms): 954 to 1,669 s each on 16 vCPUs (AMD EPYC, Intel Xeon)."]}